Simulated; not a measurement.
{"series": "Exchange of X in NiX2 with H2O, in the gas", "what_changes": "the ligand X", "about": "These values are gathered from the members' own records, and the series may have further members that aren't given here. A pair of members is compared in the methods that have both. The methods disagree on it if two put it in opposite orders, each by more than any stated margin, and it's otherwise too close to tell if one is within that margin. Signs are counted likewise. A percentage is null where the mean size is within the margin. Agreement between methods doesn't show that they're right.", "quantities": [{"quantity": "the reaction's enthalpy at 298 K, in kJ/mol", "methods_and_checks": ["Single points, in Gaussian bases, on PBE0-D3(BJ) structures, with shared vibrational and spin–orbit terms. CCSD(T) is in a triple-zeta basis, with MP2's correction to quadruple zeta. A member may never have been made. The check that follows covers only the members that are marked as within it. On 30 measured exchange enthalpies (nearly all the mean, per ligand, of replacing all of a centre's halides, methyls or hydrides with HF or water), ωB97M-V is off by a mean of 5 kJ/mol (11%), and passes the marks that were set beforehand."], "members": [{"member": "NiCp2 (X = Cp)", "note": "The DFT code warned of NiCp(OH) in CCSD(T) (reference not lowest), so that method's value is less sure. Its own record has more doubts.", "ωB97M-V": 95.0, "PBE0-D3(BJ)": 96.0, "r²SCAN-D4": 100.6, "ωB97M(2)": 124.8, "CCSD(T)": 114.3}, {"member": "Ni(MeCp)2 (X = MeCp, methylcyclopentadienyl)", "note": "The barrier by ωB97M(2) lies 35 kJ/mol outside the range of ωB97M-V, PBE0-D3(BJ) and r²SCAN-D4. Either side may be wrong, as where one determinant describes a species badly. The DFT code warned of Ni(MeCp)(OH) in CCSD(T) (reference not lowest), so that method's value is less sure.", "ωB97M-V": 93.4, "PBE0-D3(BJ)": 93.2, "r²SCAN-D4": 97.5, "ωB97M(2)": 124.2, "CCSD(T)": 114.7}, {"member": "Ni(EtCp)2 (X = EtCp, ethylcyclopentadienyl)", "ωB97M-V": 95.6, "PBE0-D3(BJ)": 94.6, "r²SCAN-D4": 97.9, "ωB97M(2)": 125.9}, {"member": "Ni(acac)2 (X = acac, acetylacetonato)", "note": "In ωB97M-V, Ni(acac)2 is a mixture of spins (⟨S²⟩ is 0.19, against 0.00 for a pure singlet), and its energy isn't corrected for that. In ωB97M-V the triplet of Ni(acac)2 is only 4 kJ/mol higher, which is too little to be sure of its spin. Its own record has more doubts. ", "ωB97M-V": 108.7, "PBE0-D3(BJ)": 101.1, "r²SCAN-D4": 123.5, "ωB97M(2)": 147.2, "CCSD(T)": 130.4}, {"member": "Ni(hfac)2 (X = hfac, hexafluoroacetylacetonato)", "note": "The methods disagree on the spin of Ni(hfac)2: the broken-symmetry singlet (a mixture of spins, with ⟨S²⟩ = 0.28 in ωB97M-V) is lower in r²SCAN-D4 and ωB97M(2). Every value is for the triplet.", "ωB97M-V": 122.7, "PBE0-D3(BJ)": 120.1, "r²SCAN-D4": 122.6, "ωB97M(2)": 118.6}, {"member": "Ni(Me-amd)2 (X = Me-amd, N,N'-dimethylacetamidinato)", "note": "ωB97M-V's reaction energy is 39 kJ/mol below CCSD(T)'s 100 (both electronic), so the main value is unsure. Its own record has more doubts.", "ωB97M-V": 62.2, "PBE0-D3(BJ)": 62.4, "r²SCAN-D4": 72.8, "ωB97M(2)": 123.0, "CCSD(T)": 100.8}, {"member": "Ni(dmap)2 (X = dmap, 1-dimethylamino-2-propoxo)", "note": "ωB97M-V's reaction energy is 36 kJ/mol below CCSD(T)'s 126 (both electronic), so the main value is unsure. In ωB97M-V the triplet of Ni(dmap)2 is only 16 kJ/mol higher, which is too little to be sure of its spin. Its own record has more doubts.", "ωB97M-V": 89.6, "PBE0-D3(BJ)": 75.8, "r²SCAN-D4": 94.5, "ωB97M(2)": 144.3, "CCSD(T)": 125.6}, {"member": "Ni(dmamp)2 (X = dmamp, 1-dimethylamino-2-methyl-2-propoxo)", "note": "The reaction energy by ωB97M(2) lies 51 kJ/mol outside the range of ωB97M-V, PBE0-D3(BJ) and r²SCAN-D4. Either side may be wrong, as where one determinant describes a species badly. In ωB97M-V the triplet of Ni(dmamp)2 is only 19 kJ/mol higher, which is too little to be sure of its spin. Its own record has more doubts.", "ωB97M-V": 90.8, "PBE0-D3(BJ)": 75.7, "r²SCAN-D4": 94.3, "ωB97M(2)": 145.8}], "agreement": {"margin": 4.0, "all methods": {"on_each_member's_sign": {"agree": 8, "disagree": 0}, "on_each_pair's_order": {"agree": 6, "disagree": 13, "too_close_to_tell": 9}}, "PBE0-D3(BJ) against ωB97M-V": {"on_each_member's_sign": {"agree": 8, "disagree": 0}, "on_each_pair's_order": {"agree": 22, "disagree": 0, "too_close_to_tell": 6}, "mean_difference": -4.89, "mean_absolute_difference_as_percent_of_the_mean_size": 5.5, "mean_absolute_difference_in_changes_between_members_as_percent_of_their_mean_size": 38.6}, "r²SCAN-D4 against ωB97M-V": {"on_each_member's_sign": {"agree": 8, "disagree": 0}, "on_each_pair's_order": {"agree": 19, "disagree": 0, "too_close_to_tell": 9}, "mean_difference": 5.71, "mean_absolute_difference_as_percent_of_the_mean_size": 6.1, "mean_absolute_difference_in_changes_between_members_as_percent_of_their_mean_size": 28.6}, "ωB97M(2) against ωB97M-V": {"on_each_member's_sign": {"agree": 8, "disagree": 0}, "on_each_pair's_order": {"agree": 6, "disagree": 11, "too_close_to_tell": 11}, "mean_difference": 37.0, "mean_absolute_difference_as_percent_of_the_mean_size": 40.1, "mean_absolute_difference_in_changes_between_members_as_percent_of_their_mean_size": 123.6}, "CCSD(T) against ωB97M-V": {"on_each_member's_sign": {"agree": 5, "disagree": 0}, "on_each_pair's_order": {"agree": 7, "disagree": 1, "too_close_to_tell": 2}, "mean_difference": 27.4, "mean_absolute_difference_as_percent_of_the_mean_size": 30.5, "mean_absolute_difference_in_changes_between_members_as_percent_of_their_mean_size": 54.2}}}, {"quantity": "the saddle point's enthalpy over the separate reactants at 298 K, in kJ/mol", "methods_and_checks": ["Single points, in Gaussian bases, on PBE0-D3(BJ) structures, with shared vibrational and spin–orbit terms. CCSD(T) is in a triple-zeta basis, with MP2's correction to quadruple zeta. A member may never have been made. The check that follows covers only the members that are marked as within it. A check on 9 measured activation energies (of β-hydride elimination from alkyls of B, Al and Ga, and of the decay of SiH4, Si2H6 and GeH4) missed its marks, as only 5 gave a saddle in PBE0. With ωB97M-V added for such saddles, 9 of the same cases give one, and ωB97M-V is off by a mean of 10 kJ/mol (6.3%), and most on Si2H6, whose saddle lies under its products. Its changes between like molecules are 83% off, and too few are clear for a verdict. Any complex of the two reactants isn't calculated here. Where a Lewis acid meets a base such as NH3 or H2O, the barrier from their complex can be higher by 100 kJ/mol or more."], "members": [{"member": "NiCp2 (X = Cp)", "note": "The DFT code warned of NiCp(OH) in CCSD(T) (reference not lowest), so that method's value is less sure. The DFT code warned of the saddle in CCSD(T) (reference not lowest), so that method's value is less sure.", "ωB97M-V": 104.8, "PBE0-D3(BJ)": 93.9, "r²SCAN-D4": 90.2, "ωB97M(2)": 137.1, "CCSD(T)": 127.8}, {"member": "Ni(MeCp)2 (X = MeCp, methylcyclopentadienyl)", "note": "The barrier by ωB97M(2) lies 35 kJ/mol outside the range of ωB97M-V, PBE0-D3(BJ) and r²SCAN-D4. Either side may be wrong, as where one determinant describes a species badly. Its own record has more doubts.", "ωB97M-V": 98.7, "PBE0-D3(BJ)": 89.3, "r²SCAN-D4": 85.7, "ωB97M(2)": 133.7}, {"member": "Ni(EtCp)2 (X = EtCp, ethylcyclopentadienyl)", "note": "In enthalpy the saddle lies below the separate products, so parting those takes more than this barrier.", "ωB97M-V": 94.2, "PBE0-D3(BJ)": 84.7, "r²SCAN-D4": 79.3, "ωB97M(2)": 128.2}, {"member": "Ni(Me-amd)2 (X = Me-amd, N,N'-dimethylacetamidinato)", "note": "The saddle is a singlet, and leads to products of that spin or to their complex. Reaching the triplet product needs a change of spin, and a saddle in that spin may lie lower. In enthalpy the saddle lies below the separate products, so parting those takes more than this barrier. ωB97M-V's reaction energy is 39 kJ/mol below CCSD(T)'s 100 (both electronic), so the main value is unsure. In ωB97M-V, the saddle is a mixture of spins (⟨S²⟩ is 0.54, against 0.00 for a pure singlet), and its energy isn't corrected for that. Its own record has more doubts.", "ωB97M-V": 24.0, "PBE0-D3(BJ)": 19.1, "r²SCAN-D4": 24.9, "ωB97M(2)": 58.6, "CCSD(T)": 42.3}, {"member": "Ni(dmap)2 (X = dmap, 1-dimethylamino-2-propoxo)", "note": "The saddle is a singlet, and leads to products of that spin or to their complex. Reaching the triplet product needs a change of spin, and a saddle in that spin may lie lower. In enthalpy the saddle lies below the separate products, so parting those takes more than this barrier. ωB97M-V's reaction energy is 36 kJ/mol below CCSD(T)'s 126 (both electronic), so the main value is unsure. In ωB97M-V the triplet of Ni(dmap)2 is only 16 kJ/mol higher, which is too little to be sure of its spin. In ωB97M-V, the saddle is a mixture of spins (⟨S²⟩ is 0.81, against 0.00 for a pure singlet), and its energy isn't corrected for that. Its own record has more doubts.", "ωB97M-V": 29.5, "PBE0-D3(BJ)": 21.4, "r²SCAN-D4": 31.6, "ωB97M(2)": 71.1}, {"member": "Ni(dmamp)2 (X = dmamp, 1-dimethylamino-2-methyl-2-propoxo)", "note": "The saddle is a singlet, and leads to products of that spin or to their complex. Reaching the triplet product needs a change of spin, and a saddle in that spin may lie lower. In enthalpy the saddle lies below the separate products, so parting those takes more than this barrier. The reaction energy by ωB97M(2) lies 51 kJ/mol outside the range of ωB97M-V, PBE0-D3(BJ) and r²SCAN-D4. Either side may be wrong, as where one determinant describes a species badly. In ωB97M-V the triplet of Ni(dmamp)2 is only 19 kJ/mol higher, which is too little to be sure of its spin. In ωB97M-V, the saddle is a mixture of spins (⟨S²⟩ is 0.82, against 0.00 for a pure singlet), and its energy isn't corrected for that. Its own record has more doubts.", "ωB97M-V": 31.9, "PBE0-D3(BJ)": 23.7, "r²SCAN-D4": 35.0, "ωB97M(2)": 75.0}], "agreement": {"margin": 4.0, "all methods": {"on_each_member's_sign": {"agree": 6, "disagree": 0}, "on_each_pair's_order": {"agree": 12, "disagree": 0, "too_close_to_tell": 3}}, "PBE0-D3(BJ) against ωB97M-V": {"on_each_member's_sign": {"agree": 6, "disagree": 0}, "on_each_pair's_order": {"agree": 13, "disagree": 0, "too_close_to_tell": 2}, "mean_difference": -8.5, "mean_absolute_difference_as_percent_of_the_mean_size": 13.3, "mean_absolute_difference_in_changes_between_members_as_percent_of_their_mean_size": 5.3}, "r²SCAN-D4 against ωB97M-V": {"on_each_member's_sign": {"agree": 6, "disagree": 0}, "on_each_pair's_order": {"agree": 14, "disagree": 0, "too_close_to_tell": 1}, "mean_difference": -6.07, "mean_absolute_difference_as_percent_of_the_mean_size": 12.7, "mean_absolute_difference_in_changes_between_members_as_percent_of_their_mean_size": 22.9}, "ωB97M(2) against ωB97M-V": {"on_each_member's_sign": {"agree": 6, "disagree": 0}, "on_each_pair's_order": {"agree": 13, "disagree": 0, "too_close_to_tell": 2}, "mean_difference": 36.8, "mean_absolute_difference_as_percent_of_the_mean_size": 57.6, "mean_absolute_difference_in_changes_between_members_as_percent_of_their_mean_size": 11.5}, "CCSD(T) against ωB97M-V": {"on_each_member's_sign": {"agree": 2, "disagree": 0}, "on_each_pair's_order": {"agree": 1, "disagree": 0}, "mean_difference": 20.6, "mean_absolute_difference_as_percent_of_the_mean_size": 32.1, "mean_absolute_difference_in_changes_between_members_as_percent_of_their_mean_size": 5.8}}}]}